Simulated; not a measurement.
{"material": "amorphous Ge₃₀Sn₆As₅Te₅₉", "family": "selector and phase-change alloys", "design": {"base": "Te", "second": "Sn", "second_percent": 6, "third": "As", "third_percent": 5, "fourth": "Ge", "fourth_percent": 30}, "nominal_atomic_percent": {"As": 5.0, "Ge": 30.0, "Sn": 6.0, "Te": 59.0}, "method": "One cell of this glass, which learned potentials quenched from the melt and DFT then relaxed. One cell's values scatter about the glass's. The melts were cooled under a load, which was chosen to bring six trial glasses near their measured densities. So fast a quench leaves more disorder than a real glass has, and the composition may really crystallise or unmix. VASP then calculated the cells in r²SCAN+rVV10 at one k-point, without spin. A cell counts as relaxed if no force is over 0.15 eV/Å. A learned potential proposes how the ions follow a strain or a field, and directions in which it slides are pinned. That can leave one cell's modulus a fifth too high. The moduli are Voigt's averages, an upper bound. Neighbours are counted within 0.4 Å of the sum of their covalent radii but not across four-membered rings, and their means are over the atoms. The mean bond length averages each kind of bond's median. The formation energy is from the elements' crystals and molecules, whose runs had their own cutoff and k-meshes, with no correction. The electrons' responses are plain r²SCAN's. The spectrum is of independent electrons on a finer mesh, with the empty bands raised by HSE06's shift. Tauc's line is fitted where α is 100,000 to 400,000 per cm. The index is at 1550 nm, from that spectrum alone. The index leaves out the defects' absorption, below the Tauc gap or under 0.25 eV in r²SCAN. A nearly gapless cell's index can be a fifth from the others'.", "check_against_measurements": {"summary": "Against measurements on chalcogenide films and glasses, this method's mean error, and its root-mean-square error in a change, were: density 3% low and 4% (32 cases, and 1 with no value); Young's modulus 14% low and 20% (32 cases); index 7% high and 11% (18 cases); dielectric constant κ 4% high and 24% (8 cases, and 2 with no value); Tauc gap 22% low and 29% (27 cases). Over amorphous materials of all sorts, they were 1% high and 2% for 50 bond lengths, and 1% high and 13% for 53 coordination numbers. Between like materials the Tauc gap did no better than predicting no change. There were too few cases to judge dielectric constant κ. No formation energy or thermal conductivity was compared.", "properties": {"density": {"bar": "met", "least_change_taken_as_resolved": "10%"}, "Young's modulus": {"bar": "missed, with an error in a change of 20%, against a bar of 13% and 44% for predicting no change", "least_change_taken_as_resolved": "22%"}, "refractive index": {"bar": "missed, with an error in a change of 11%, against a bar of 3.5% and 22% for predicting no change", "least_change_taken_as_resolved": "13%"}, "mean bond length": {"bar": "missed, with an error in a change of 2.7% among films, against a bar of 2% and 22% for predicting no change", "least_change_taken_as_resolved": "4%"}, "mean coordination number": {"bar": "missed, with an error in a change of 13% (15% among films), against a bar of 10% and 69% for predicting no change", "least_change_taken_as_resolved": "17%"}}, "failed": {"Tauc gap, between like materials": "an error in a change of 29%, against a bar of 9% and 24% for predicting no change"}}, "atoms_in_the_cell": {"As": 6, "Ge": 30, "Sn": 6, "Te": 60}, "density_g_per_cm3": 5.393, "youngs_modulus_gpa": 22.075, "mean_coordination": 2.686, "mean_bond_length_angstrom": 2.675, "formation_energy_ev_per_atom": 0.018, "bulk_modulus_gpa": 17.701, "shear_modulus_gpa": 8.542, "failures": [], "structure_from_the_learned_potential": {"cubic_cell_side_angstrom": 14.914, "positions_angstrom": {"As": [[2.311, 3.403, 6.833], [1.563, 7.226, 6.31], [7.365, 14.662, 14.871], [0.138, 11.321, 12.463], [1.508, 11.173, 4.707], [8.796, 3.507, 11.142]], "Ge": [[8.056, 8.003, 10.153], [0.765, 7.558, 11.884], [11.025, 14.415, 3.872], [6.828, 5.957, 0.674], [6.406, 4.135, 8.767], [11.985, 10.946, 4.57], [3.904, 9.413, 12.987], [2.844, 13.258, 4.99], [8.286, 12.01, 2.978], [11.075, 4.643, 8.351], [11.617, 0.849, 7.75], [7.917, 12.751, 10.067], [10.439, 5.597, 1.397], [0.526, 10.755, 6.932], [4.379, 3.847, 5.553], [6.11, 11.066, 10.65], [14.266, 14.36, 5.283], [13.943, 6.235, 1.419], [5.507, 9.381, 2.126], [13.833, 3.417, 6.651], [3.719, 13.559, 13.437], [8.576, 4.547, 5.869], [0.394, 5.269, 12.815], [3.18, 7.189, 4.353], [4.585, 11.647, 1.605], [1.779, 1.83, 13.283], [13.119, 10.397, 11.262], [5.402, 0.524, 7.434], [8.658, 14.502, 11.713], [8.474, 4.051, 13.535]], "Sn": [[12.699, 6.84, 5.363], [6.133, 11.537, 6.488], [8.527, 8.2, 4.354], [0.934, 14.683, 1.504], [13.649, 14.797, 12.082], [7.691, 2.309, 1.932]], "Te": [[11.382, 2.872, 5.833], [5.175, 13.104, 3.697], [10.134, 2.945, 0.358], [8.843, 10.949, 5.425], [11.801, 9.479, 0.014], [12.385, 6.824, 14.29], [2.51, 3.976, 12.003], [2.533, 5.66, 8.166], [5.272, 8.777, 4.678], [11.575, 13.418, 6.239], [1.731, 14.759, 11.617], [6.216, 12.254, 14.596], [2.241, 12.103, 0.567], [2.145, 8.489, 2.349], [3.306, 1.267, 0.377], [10.607, 5.391, 10.948], [14.351, 12.033, 3.366], [1.206, 5.316, 0.367], [3.848, 4.896, 3.245], [6.491, 5.717, 10.796], [14.384, 1.117, 7.719], [7.885, 5.208, 2.989], [8.067, 9.509, 1.668], [13.12, 3.809, 12.519], [5.997, 3.795, 14.375], [13.713, 5.257, 8.464], [13.121, 9.548, 6.794], [13.104, 0.955, 3.357], [9.902, 6.686, 7.017], [9.737, 11.08, 9.413], [3.273, 7.429, 11.256], [0.863, 9.215, 13.896], [14.014, 8.282, 10.022], [5.67, 1.671, 5.06], [4.678, 7.43, 0.607], [1.829, 0.578, 4.236], [10.505, 1.378, 11.189], [3.632, 11.63, 11.233], [6.944, 9.305, 12.383], [6.03, 5.636, 6.642], [12.645, 4.539, 2.839], [7.657, 13.978, 7.711], [0.675, 4.094, 4.836], [8.572, 2.902, 8.057], [14.236, 1.892, 14.312], [10.797, 10.071, 12.383], [11.254, 8.375, 3.276], [10.872, 12.431, 2.172], [14.364, 8.362, 2.923], [13.664, 12.728, 14.136], [4.65, 2.252, 9.292], [6.436, 0.724, 12.563], [6.098, 9.349, 8.662], [3.485, 13.613, 7.527], [8.782, 0.671, 4.225], [8.715, 6.657, 13.918], [9.581, 13.551, 13.969], [2.505, 9.24, 7.687], [12.652, 12.263, 9.479], [0.471, 12.597, 8.775]]}}, "structure_relaxed_by_dft": {"cubic_cell_side_angstrom": 15.017, "positions_angstrom": {"As": [[2.316, 3.365, 6.922], [1.491, 7.148, 6.367], [7.614, 14.842, 14.922], [0.17, 11.516, 12.538], [1.632, 11.151, 4.62], [8.804, 4.051, 11.405]], "Ge": [[8.461, 8.644, 10.13], [0.74, 7.603, 11.978], [11.071, 14.418, 3.75], [6.747, 5.997, 1.181], [6.439, 4.077, 8.707], [12.281, 11.062, 4.552], [3.644, 9.583, 13.245], [2.94, 13.306, 4.891], [8.241, 11.952, 3.174], [11.192, 4.633, 8.859], [11.568, 0.816, 7.705], [7.995, 12.852, 10.226], [10.464, 5.723, 1.729], [0.583, 10.768, 6.841], [4.395, 3.859, 5.626], [6.205, 11.176, 10.902], [14.371, 14.41, 5.145], [14.002, 6.261, 1.386], [5.414, 9.532, 2.148], [13.833, 3.522, 6.793], [3.899, 13.758, 13.416], [9.309, 4.277, 6.001], [0.204, 5.313, 12.847], [3.16, 7.145, 4.401], [4.755, 11.859, 1.52], [1.62, 1.838, 13.272], [13.289, 10.498, 11.371], [5.416, 0.453, 7.473], [8.984, 14.646, 11.682], [8.425, 4.344, 13.834]], "Sn": [[12.734, 6.708, 5.206], [6.209, 11.555, 6.6], [8.353, 8.145, 4.583], [0.931, 14.788, 1.311], [13.732, 14.951, 11.784], [7.725, 2.336, 2.048]], "Te": [[11.547, 2.78, 5.606], [5.337, 13.159, 3.71], [10.035, 2.91, 0.311], [8.911, 10.893, 5.61], [11.877, 9.609, 0.089], [12.29, 6.9, 14.505], [2.014, 3.833, 11.683], [2.456, 5.639, 8.254], [5.012, 9.045, 4.712], [11.665, 13.362, 6.085], [2.013, 14.82, 11.696], [6.652, 12.365, 14.797], [2.435, 12.26, 0.428], [2.066, 8.231, 2.269], [3.117, 1.539, 0.335], [10.686, 5.907, 11.221], [14.596, 12.125, 3.347], [1.165, 5.376, 0.263], [3.942, 4.866, 3.276], [6.718, 5.56, 10.826], [14.287, 1.145, 7.77], [8.209, 4.947, 3.588], [8.015, 9.52, 1.882], [12.91, 3.984, 12.631], [5.963, 3.971, 14.586], [13.768, 5.331, 8.637], [13.269, 9.604, 6.671], [13.2, 0.742, 3.099], [10.091, 6.524, 7.152], [9.739, 11.081, 9.479], [3.293, 7.553, 11.508], [0.833, 9.368, 13.984], [14.123, 8.378, 10.107], [5.632, 1.619, 5.125], [4.705, 7.647, 0.518], [1.825, 0.48, 4.064], [10.938, 1.105, 10.842], [3.725, 11.809, 11.367], [7.188, 9.364, 12.488], [5.934, 5.671, 6.72], [12.775, 4.479, 2.811], [7.675, 13.997, 7.83], [0.662, 4.113, 4.99], [8.488, 2.691, 7.995], [14.123, 1.878, 14.17], [10.978, 10.189, 12.545], [11.025, 8.14, 3.329], [10.683, 12.495, 2.053], [14.403, 8.327, 2.972], [13.62, 13.002, 13.984], [4.709, 2.176, 9.327], [6.808, 0.856, 12.599], [6.138, 9.531, 8.851], [3.452, 13.696, 7.449], [8.969, 0.768, 4.317], [8.653, 6.867, 14.472], [9.839, 13.776, 13.986], [2.419, 9.167, 7.787], [12.899, 12.411, 9.589], [0.493, 12.687, 8.664]]}}, "run_times": ["melt and quench on a learned NEP in LAMMPS, and an anneal on PET-MAD-S 1.6, 6 runs (98 to 102 atoms): 626 to 1,014 s each on 4 vCPUs (Intel Xeon).", "r²SCAN+rVV10 relaxation in VASP, 5 runs (98 to 102 atoms): 537 to 1,395 s each on 16 vCPUs (AMD EPYC, Intel Xeon).", "r²SCAN response to a field in VASP, with no result, 2 runs: 93 to 100 s each on 16 vCPUs (Intel Xeon).", "r²SCAN+rVV10 elastic constants in VASP, 5 runs (98 to 102 atoms): 692 to 1,383 s each on 16 vCPUs (AMD EPYC, Intel Xeon).", "HSE06 levels in VASP, 3 runs (98 to 102 atoms): 160 to 322 s each on 16 vCPUs (AMD EPYC, Intel Xeon).", "r²SCAN optical spectrum in VASP, 3 runs (98 to 102 atoms): 412 to 658 s each on 16 vCPUs (AMD EPYC, Intel Xeon).", "r²SCAN response to a field in VASP (102 atoms): 3,991 s on 16 vCPUs (AMD EPYC).", "r²SCAN+rVV10 force constants in VASP (102 atoms): 876 s on 16 vCPUs (AMD EPYC)."]}